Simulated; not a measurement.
{"defect": "interstitial O", "place": "8.6 Å into the Si₀.₅Ge₀.₅ from interface 1, strained Si₀.₅Ge₀.₅(001) under SiO₂", "stack": "SiO₂ on strained Si₀.₅Ge₀.₅(001)", "series": ["interstitial O beside site 64 in a stack of SiO₂ on Si(001) (model 3), and in stacks of the same bonding, by the channel's share of Ge", "interstitial O in a stack of SiO₂ on strained Si₀.₅Ge₀.₅(001), by its depth at interface 1, strained Si₀.₅Ge₀.₅(001) under SiO₂"], "model": "The clean cell has 208 atoms and is 10.9 × 10.9 Å in the plane. It repeats 18 Å of Si₀.₅Ge₀.₅ and 12 Å of amorphous SiO₂, with no vacuum. In the plane the Si₀.₅Ge₀.₅ has r²SCAN's lattice constant of Si (a = 5.444 Å). The alloy is ordered, but its atoms that bond to the film's anions are all Si, and so are those that bear H. Its band edges are those of a 16-atom cell, which in r²SCAN lay within 0.06 eV (about 10% of the gap) of the mean of six random 64-atom ones. The film is one small, fully bonded network of about 2.2 g/cm³, which stands in for the glass. The channel's atoms with one, two and three bonds to O number 2, 5 and 2 at interface 1, and 2, 5 and 0 at interface 2. The cell has the bonds of a model of SiO₂ on Si(001). That is one of 48 networks that were annealed by switching bonds under a model of springs, with six H atoms on chosen sorts of site. The learned potential PET-MAD relaxed the lowest, and r²SCAN chose among eight for a low energy, a clean gap, a small field in the channel and a usual density. The cell was aged until 47 anneals and pushes with PET-MAD proposed nothing that r²SCAN put 0.01 eV lower. r²SCAN then relaxed its atoms and its period. A real interface has many local structures, and this is only one. The disorder of so small a cell leaves a built-in field of about 0.5 V/nm in the film, in HSE06, which shifts its levels with depth.", "method": "Plane-wave PAW DFT in our DFT code, with waves that fade out about a cutoff of 510 eV and end at 561, the one k-point (¼, ¼, ¼) and 0.01 eV of Gaussian smearing. The meta-GGA r²SCAN and the screened hybrid HSE06 each relaxed all the atoms, at a fixed lattice. The learned potential PET-MAD, which knows no charge, relaxed 68 starts near this site and proposed 25 forms. Rough neutral single points, and then the relaxed states' orbitals, suggested which charges could be stable with the Fermi level between about -0.2 and 1.2 eV on HSE06's scale below. No charge past ±4 was tried, nor past ±2 in a cell that differs from the clean one only by an O atom or an added H. r²SCAN relaxed the likeliest forms, and some that were built by rule, with the charge +1, 0 or −2. In each charge that it held, it also relaxed any new form among the lowest two that another learned potential found from those forms and 32 or more distortions. That search had two rounds, whose starts and forms are counted together, repeats included. The second had more and other distortions, and handed up to twice as many forms to r²SCAN. HSE06 relaxed the lowest of them and further starts, with the charge +1 or 0. Each charge's lowest state was then solved again, in every functional, with a free spin and a search for lower electronic states. A charge counts only if it stays at the defect. Its periodic images are removed by this study's own solution of Komsa and Pasquarello's model, with a Gaussian charge and a fitted dipole between layers of calculated permittivity, lined up at the far atoms. As a check, HSE06 relaxed each state again in a cell of twice the area, without that search. A layer's band edges are calculated apart, in the same functional on a k-mesh, and lined up by the potential at its inner atoms. They are the bulk material's, and lack a thin layer's confinement, though a monolayer's are those of the lone sheet. A crystal's have r²SCAN's shift from spin–orbit coupling, which nothing else has, and a glass's lie in the tails of its bands. No energy has vibrations or temperature.", "known_errors": "Against 10 measured levels of dangling bonds at Si and SiC under SiO₂, HSE06 was 0.58 eV off on average (28% of the gap). That failed our check, as it did no better between like cases than predicting no change. On Si its +1/0 levels were on average 0.31 eV too low (28%), and its 0/−1 levels 0.13 eV too high (12%). On SiC those of a C adatom over a second-layer C, which may not be the measured centre, were 2.01 eV too high (62%). Against 46 measured levels of main-group defects in bulk crystals, placed in the middle of such stacks' channels, HSE06 gave a value for 43, and was 0.13 eV off on average (7% of the gap). That missed our marks, but beat predicting no change between like cases. Against 24 measured levels of transition metals placed likewise, HSE06 was 0.18 eV off on average (13% of the gap). That passed our check. Against 9 measured levels in insulators, which are less surely assigned, HSE06 gave a value for 7, and was 0.54 eV off on average (8% of the insulator's calculated gap), mostly too low. That missed our marks, but beat predicting no change between like cases. Against 36 measured valence offsets at insulators, HSE06 was 0.73 eV off on average (36% of their size), mostly too low. That missed our marks, but beat predicting no change between like cases. HSE06's isotropic hyperfine couplings were a median of 22% from 9 measured ones. That missed our marks, but beat predicting no change between like cases. This stack's HSE06 barrier for electrons from Si₀.₅Ge₀.₅ into amorphous SiO₂, as a mean over its interfaces, is 0.70 eV (23%) under one laboratory's measurement. A 4×4 k-mesh moved r²SCAN's formation energies of seven defects by up to 0.03 eV (about 1%) in a stack on Si that is 12 Å wide, and a Si vacancy's by 0.18 eV (about 5%) in one of 11 Å. The search for forms had one round unless the method says two, and it can miss a lower one, above all in a glass. After one round, a harder search put some charge over 0.1 eV lower in r²SCAN in 18 of 70 random defects, by 0.55 eV on average (19% of those formation energies) and up to 1.3. After two, a third round did so in 8 of 50 others, by 0.47 eV on average (23% of those formation energies) and up to 1.0. A state with fewer than two unpaired electrons had our DFT code's light search for lower electronic states, and its standard one lowered none of 180 such states. In 139 defects, VASP's r²SCAN levels on the same structures differed by 0.02 eV on average (0.8% of the first layer's HSE06 gap).", "notes": ["A cell of twice the area moves HSE06's energy of charge 0 by +0.19 eV, so the values aren't converged to better than that.", "None of the other charges that were tried gave HSE06 a deep level in that range. This cell can't show a shallow level."], "conventions": "Edges, levels and orbitals count from each functional's own valence edge of Si₀.₅Ge₀.₅, where that layer comes nearest to the defect. A formation energy has the Fermi level there, and exchanges atoms with O₂ molecules. Atoms keep their numbers in the clean stack. The near atoms' places count from the defect's centre, with z across the layers. Each is at its periodic image nearest that, so a bond may cross the cell's edge. An IAO charge is an atom's charge in our DFT code's intrinsic atomic orbitals.", "band_edges_eV": {"HSE06": {"Si₀.₅Ge₀.₅": {"valence": 0.0, "conduction": 0.74}, "amorphous SiO₂": {"valence": -3.97, "conduction": 3.51}}, "HISS": {"Si₀.₅Ge₀.₅": {"valence": 0.0, "conduction": 0.98}, "amorphous SiO₂": {"valence": -4.51, "conduction": 4.04}}, "TASK": {"Si₀.₅Ge₀.₅": {"valence": 0.0, "conduction": 0.72}, "amorphous SiO₂": {"valence": -3.77, "conduction": 4.73}}, "r²SCAN": {"Si₀.₅Ge₀.₅": {"valence": 0.0, "conduction": 0.42}, "amorphous SiO₂": {"valence": -3.35, "conduction": 3.01}}, "G₀W₀ from HSE06, in the bulk crystal, on HSE06's scale, with no like correction to the defect's levels": {"known_error": "G₀W₀'s edges aren't shown to be better than the hybrids'. It has no vertex terms or vibrations, its gap of Si is 1.41 eV, or 26% over the 1.12 measured at room temperature, and a start from r²SCAN made seven crystals' gaps 6 to 15% narrower.", "Si₀.₅Ge₀.₅": {"valence": -0.55, "conduction": 0.43}}}, "lowest held charges as the Fermi level rises through the gap of Si₀.₅Ge₀.₅": {"HSE06": ["0"], "HISS": ["0"], "TASK": ["0"], "r²SCAN": ["0"]}, "charge_states": [{"charge": "0", "formation_energy_eV": {"HSE06": -2.86, "HISS": -3.1, "r²SCAN": -3.05}, "in_HSE06": {"net_spin_moment_mu_B": 0, "atoms": [{"atom": "O209", "bonds_angstrom": {"Si64": 1.61, "Si55": 1.611}, "bond_angles_degrees": [163.9], "iao_charge": -0.91}, {"atom": "Si55", "bonds_angstrom": {"O209": 1.611, "Si46": 2.325, "Ge47": 2.353, "Ge61": 2.355}, "bond_angles_degrees": [97.0, 105.8, 106.3, 113.2, 115.0, 116.8], "iao_charge": 0.61, "iao_charge_in_the_clean_stack": 0.05}, {"atom": "Si64", "bonds_angstrom": {"O209": 1.61, "Si72": 2.307, "Ge56": 2.342, "Ge71": 2.351}, "bond_angles_degrees": [98.2, 102.8, 110.0, 110.1, 116.1, 117.7], "iao_charge": 0.61, "iao_charge_in_the_clean_stack": 0.05}], "new_bonds_angstrom": {"Si55–O209": 1.61, "Si64–O209": 1.61}, "broken_bonds_angstrom": {"Si55–Si64": 3.19}, "largest_move_of_a_host_atom_angstrom": {"within 5 Å": 0.43, "beyond": 0.17}, "included_correction_for_periodic_images_eV": 0.0, "near_atoms_angstrom": {"O209": [0.0, 0.0, 0.0], "Si64": [0.99, -0.75, 1.03], "Si55": [-0.84, 1.11, -0.8], "Ge47": [-2.12, -0.38, -2.1], "Ge56": [2.21, -1.99, -0.53], "Ge71": [-0.49, -1.96, 2.39], "Si46": [0.7, 2.32, -2.05], "Ge61": [-2.05, 2.3, 0.83], "Si72": [2.14, 0.8, 2.3], "Ge52": [-3.33, -1.81, -0.55], "Si48": [0.74, -3.21, -1.96], "Ge63": [-1.92, -3.21, 0.87], "Ge39": [-0.6, -1.78, -3.37], "Si40": [2.02, 0.85, -3.33], "Ge43": [3.46, -0.47, -1.94], "Ge79": [-1.93, -0.43, 3.59], "Si68": [-3.35, 0.9, 2.24]}}, "change of HSE06's formation energy in a cell of twice the area, eV": 0.19, "higher_forms_without_the_electronic_search": {"r²SCAN": [{"net_spin_moment_mu_B": 0, "new_bonds_angstrom": {"Si46–O209": 1.62, "Si55–O209": 1.62}, "broken_bonds_angstrom": {"Si46–Si55": 3.15}}, {"net_spin_moment_mu_B": 0, "new_bonds_angstrom": {"Si64–O209": 1.62, "Si72–O209": 1.62}, "broken_bonds_angstrom": {"Si64–Si72": 3.11}}, {"eV_higher": 0.97, "net_spin_moment_mu_B": 0, "new_bonds_angstrom": {"Ge56–O209": 1.78, "Si64–O209": 1.61}, "broken_bonds_angstrom": {"Ge56–Si64": 3.23}}]}}], "to_add_to_HSE06's_formation_energies_eV": {"with O from amorphous SiO₂ that is in equilibrium with the element Si": 4.29}, "charges_tried_and_not_held": {"HSE06": {"+1": "a hole lay in the stack's own filled states, wholly or in part"}, "r²SCAN": {"+1": "a hole lay in the stack's own filled states, wholly or in part"}}, "agreement_of_the_functionals": {"formation_energies_of_one_sign": "1 of 1"}, "run_times": ["r²SCAN relaxation in our DFT code, 14 runs (208 to 209 atoms): 57 to 239 s each on 16 vCPUs (AMD EPYC, AMD EPYC 9755, Intel Xeon).", "search of the defect's forms with the learned potential PET-MAD, 2 runs (209 atoms): 183 to 425 s each on 16 vCPUs (AMD EPYC, Intel Xeon).", "r²SCAN single point with a search for lower states in our DFT code, 2 runs (208 to 209 atoms): 113 to 191 s each on 16 vCPUs (AMD EPYC, Intel Xeon).", "r²SCAN rough single points on the proposed forms in our DFT code, 7 runs (209 atoms): 34 to 128 s each on 16 vCPUs (AMD EPYC, AMD EPYC 9755, Intel Xeon 6975P-C).", "relaxations with a learned potential, and not DFT, 2 runs (209 atoms): 5 to 12 s each on one shared H100.", "HSE06 relaxation in our DFT code, 2 runs (208 to 209 atoms): 292 to 314 s each on 16 vCPUs (AMD EPYC).", "HSE06 single point with a search for lower states in our DFT code (208 atoms): 31 s on one H200.", "HSE06 relaxation in our DFT code, 2 runs (209 to 417 atoms): 33 to 43 s each on one H100.", "HSE06 single point with a search for lower states in our DFT code (209 atoms): 43 s on one H100.", "HISS single point with a search for lower states in our DFT code, 2 runs (208 to 209 atoms): 49 to 64 s each on one H100.", "TASK single point with a search for lower states in our DFT code (209 atoms): 13 s on one H100.", "TASK single point with a search for lower states in our DFT code (208 atoms): 99 s on 16 vCPUs (AMD EPYC).", "r²SCAN relaxation in our DFT code (208 atoms): 13 s on one H100.", "HSE06 relaxation in our DFT code (416 atoms): 37 s on one H200."]}